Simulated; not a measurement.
{"formula": "K2PbP4O12", "space_group": "I-4", "property": "Bader charges", "method": {"name": "r²SCAN, with Bader's analysis of the density", "program": "our DFT code", "known_error": "In our tests on over 100 crystals, our DFT code's and VASP's mean charges of an element differed by 0.01 e in the median, and by about 0.3 e at most, in perchlorates, where our DFT code's match a calculation with all the electrons."}, "notes": ["Sites are numbered by element in the order of the structure's list, and are given only where an element's atoms differ by 0.05 e or more.", "A Bader charge is not an oxidation state: in a salt it's usually smaller, and in an alloy it also counts how the atoms share the space.", "Our own script averages the atoms' charges, and gives any maximum of the density on a bond between two like atoms of a non-metal or metalloid to those atoms.", "The values leave out spin–orbit coupling.", "The remaining notes are on the crystal's structure and ground state.", "The gap in r²SCAN is typically 20 to 30% too narrow, by our tests.", "With spin–orbit coupling a gap in r²SCAN is usually too narrow, so it needn't be nearer the real one than the gap without."], "caution": "The crystal's structure or ground state is in some doubt; see the notes after the results.", "values": {"mean_charges_e": {"K": 0.9, "Pb": 1.58, "P": 3.85, "O": -1.57}, "charges_of_unlike_sites_e": {"O1": -1.61, "O2": -1.54, "O3": -1.54}, "mean_basin_volumes_Å3": {"K": 19.7, "Pb": 20.3, "P": 2.9, "O": 16.5}}, "structure": {"cell": {"a": 7.423, "c": 10.276}, "sites": [["K", "4e", 0, 0, 0.1729], ["Pb", "2c", 0, 0.5, 0.25], ["P", "8g", 0.1577, 0.2214, 0.5351], ["O", "8g", 0.0557, 0.8019, 0.562], ["O", "8g", 0.1105, 0.6959, 0.0381], ["O", "8g", 0.1919, 0.7578, 0.3348]], "relaxed_in": "r²SCAN", "starting_structure": "a calculated one from the Materials Cloud three-dimensional crystals database, as copied in the data set Massive Atomic Diversity"}, "ground_state": {"method": "r²SCAN", "program": "our DFT code", "energy_above_hull_meV_per_atom": 0, "magnetic_order": "none"}, "notes_on_the_results": {"notes": ["The basins leave out 5% of the cell, where the density is under 0.001 electrons per bohr³.", "The remaining notes are on the crystal's structure and ground state.", "Learned potentials relaxed some other structures of this formula and put them higher, and DFT didn't calculate them, so one may still be lower."]}, "run_times": {"this_property": ["Our DFT code, r²SCAN single point with Bader charges (19 atoms, 5×5×5 k-mesh): 44 s on 4 vCPUs (AMD EPYC)."]}}